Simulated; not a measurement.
{"formula": "Cu2HfTe2S", "space_group": "C2/m", "property": "point defect", "of": {"defect": "Hf vacancy"}, "method": {"name": "HSE06 supercell at one k-point, with the atoms held where r²SCAN left them after a search in PBEsol, and corrected for its size", "program": "VASP 6.6.1, with our DFT code for the band gap and the permittivities, and pydefect 0.10.1 for the correction", "known_error": "This sort of defect wasn't checked systematically, but donors' levels deeper than 0.1 eV were 0.3 eV from measured ones on average, and anion vacancies' 0.5 eV; those tests had no host whose gap r²SCAN closes."}, "notes": ["Charges from +2 to −4 were calculated, in a supercell of 48 atoms whose images lie 10.8 Å apart. There, at one mean-value k-point, away from Γ, VASP relaxed 50 defect structures with PBEsol, and then, with r²SCAN, the best at each charge that the defect held. A relaxation stops, often at its first step in the second functional, once it is predicted to gain under 4 meV more in the first or 8 meV in the second, and that gain is counted. One that runs out of steps may have up to 50 meV left. The size correction (after Kumagai and Oba) uses a static permittivity of 10 to 26 by axis, from our DFT code's perturbation theory with r²SCAN. That functional gives this crystal a direct gap of only 0.38 eV, so the permittivity is a rough one, from a coarse k-mesh that avoids the points of high symmetry.", "Each charge's spin was chosen at a k-point that splits degenerate levels, and in PBEsol unless another came close there, so a higher one may be the true one. Only the nearest neighbours are listed, so longer bonds may be left out.", "The remaining notes are on the crystal's structure and ground state.", "r²SCAN puts Cu's and Ag's filled d levels too high, so such a compound's gap is typically 0.6 to 1.1 eV too narrow, and can close."], "caution": "Some of these results are doubtful; see the notes after them.", "values": {"host_band_gap_eV": 0.4}, "structure": {"cell": {"a": 20.422, "b": 3.977, "c": 7.238, "beta": 103.85}, "sites": [["Cu", "4i", 0.0536, 0, 0.1445], ["Cu", "4i", 0.2872, 0, 0.5806], ["Hf", "4i", 0.3565, 0, 0.9692], ["Te", "4i", 0.0689, 0, 0.7899], ["Te", "4i", 0.2511, 0, 0.2164], ["S", "4i", 0.403, 0, 0.6972]], "relaxed_in": "r²SCAN", "starting_structure": "a calculated one from the Open Quantum Materials Database"}, "ground_state": {"method": "r²SCAN", "program": "our DFT code", "energy_above_hull_meV_per_atom": 53, "magnetic_order": "none"}, "notes_on_the_results": {"notes": ["VASP then ran HSE06 on four of the defect's structures and on the perfect cell, with the atoms held. Those are the states that were stable in r²SCAN or might become so, and the hybrid hasn't tested any other charge. The valence-band top is the perfect cell's highest level, moved by r²SCAN's step from its k-point to the true top, and the gap of 0.4 eV is HSE06's by our DFT code. Spin–orbit coupling is left out, and may narrow that gap by up to a few tenths of an eV.", "A carrier that is widely spread in r²SCAN isn't shown to be localised in the hybrid. In so small a cell its exchange with itself and the size correction then make its level too deep, so that isn't settled. In our tests such acceptors came out 0.15 to 0.35 eV deeper than measured.", "As the Fermi level rises through the gap, the defect's charge seems to go from 0 to −2. (0/−2) isn't settled, and came out 0.25 eV above the valence-band top and 0.15 eV below the conduction-band bottom. It takes more than one electron at once (negative U), and there the charge −1 lies 0.22 eV higher. No positive state was found to be stable in the gap.", "Counting from the valence-band top, the study from r²SCAN's energies, in the same gap, has (0/−1) not settled; (−1/−2) not settled. Not all of that study's levels are settled.", "At a charge of −2, with two unpaired electrons and 57% of the atoms' spin on one S and two Te, its nearest S (at first 2.38 Å away) moves about 0.05 Å outwards, its nearest Cu (at first 2.83 Å away) moves about 0.2 Å inwards, and its 2 nearest Te (at first 2.84 Å away) move about 0.2 Å inwards. At a charge of 0, one S atom nearby moves 2.0 Å, into the empty site, and then has 2 Te at 2.45 Å.", "At a charge of −2 or above, the vacancy's holes can bond the anions around it in many ways. So further starting structures brought those anions together, or moved one towards the empty site. The most promising new structures, if any, were also relaxed in r²SCAN, and count where it finds them clearly lower. A still lower one isn't ruled out. That near the conduction-band bottom, and at so high a charge, (0/−2) may not lie in the gap at all, given the error of the correction for the cell's size.", "The study in r²SCAN has these doubts, which the hybrid hasn't tested. With the Fermi level at the conduction-band bottom, Cu on Hf's site and a distant vacancy of Cu together cost 0.9 eV less, so there this vacancy may turn into such a pair.", "In r²SCAN another spin lay about as low at a charge of −2. The hybrid wasn't run with that spin, so such a charge may be more stable than it seems here."]}, "run_times": {"this_property": ["Our DFT code, r²SCAN single point, 2 runs (12 atoms): 11 s (36 k-points) and 32 s (150 k-points) on 4 vCPUs (Intel Xeon).", "Our DFT code, r²SCAN single point with band energies, 2 runs (12 atoms, 96 k-points): 9 s (bands at 31 k-points) and 17 s (bands at 138 k-points) on 16 vCPUs (Intel Xeon).", "Our DFT code, r²SCAN single point with band energies, 4 runs (12 atoms): from 24 s (96 k-points, bands at 13 k-points) to 30 s (96 k-points, bands at 26 k-points) on 4 vCPUs (Intel Xeon), summing to 1.8 min.", "Our DFT code, HSE06 single point with band energies, 3 runs (12 atoms, 80 k-points): from 5.5 min (bands at 2 k-points) to 8.9 min (bands at 10 k-points) on 16 vCPUs (Intel Xeon), summing to 21 min.", "Our DFT code, HSE06 single point (12 atoms, 80 k-points): 3.6 min on 16 vCPUs (Intel Xeon).", "Our DFT code, r²SCAN DFPT permittivity and Born charges with their ground state (12 atoms, 36 k-points): 6.4 min on 16 vCPUs (Intel Xeon).", "Our DFT code, r²SCAN DFPT Γ-point phonons with their ground state (12 atoms, 36 k-points): 25 min on 16 vCPUs (Intel Xeon).", "pydefect, finite-size charge corrections, 52 runs: 2 to 3 s each on 4 vCPUs (AMD EPYC), summing to 2.2 min.", "Its runs, timed or not, include those on the perfect crystal, and the semilocal search for the defect's structures."]}}